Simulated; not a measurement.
{"formula": "Ca3Ni4Al4", "space_group": "I-43m", "property": "relaxed structure and formation energy", "method": {"name": "r²SCAN", "program": "dft", "known_error": "On alloys and other crystals with few anions or none in our tests, it missed measured formation enthalpies by 0.05 eV per atom and volumes by 1.5% on average. Its competing phases and elements may have used any of our builds. Put on one zero, their energies agreed within 0.13 meV per atom in nine of ten, but about one magnetic run in fifty ended in another state."}, "notes": ["A learned potential took the relaxation's first steps, and DFT finished it. No distortion of lower symmetry was looked for, except any that an order of spins or orbitals brings, so the crystal may be unstable against one.", "The hull is built from a list of measured and predicted phases of these elements, in the same method. Most of those were relaxed by a learned potential and then loosely by DFT, which in a few left the potential's cell as it was.", "In our tests the cohesive energies of 22 transition metals missed by 0.4 eV per atom on average, and a compound carries its elements' errors in proportion.", "The states at the Fermi level are averaged over about 0.1 eV.", "The formation energy is relative to fcc Ca, ferromagnetic fcc Ni and fcc Al.", "Our list of phases has no other structure of this formula, so none was compared."], "structure": {"cell": {"a": 7.368}, "sites": [["Ca", "6b", 0, 0.5, 0.5], ["Ni", "8c", 0.1227, 0.1227, 0.1227], ["Al", "8c", 0.3062, 0.3062, 0.3062]], "relaxed_in": "r²SCAN", "before_relaxation": {"source": "a calculated one from the Alexandria database", "space_group": "I-43m", "cell": {"a": 7.422}, "sites": [["Ca", "6b", 0, 0.5, 0.5], ["Ni", "8c", 0.1229, 0.1229, 0.1229], ["Al", "8c", 0.3059, 0.3059, 0.3059]]}}, "values": {"formation_energy_eV_per_atom": -0.425, "energy_above_hull_meV_per_atom": 66, "cohesive_energy_eV_per_atom": 3.99, "band_gap_eV": 0.0, "states_at_fermi_level_per_eV_per_atom": 0.42, "unenhanced_sommerfeld_coefficient_mJ_per_K2_per_mol_of_atoms": 0.98, "density_g_per_cm3": 3.84, "volume_Å3_per_atom": 18.18, "magnetic_order": "none", "dimensions_of_bonding": 3, "is_polar": false, "nearest_neighbours_Å": {"Ni–Al": 2.34, "Ca–Al": 3.03}, "neighbours": {"Ca": "8 Al (4 at 3.03 and 4 at 3.50 Å), 4 Ni at 3.06 Å and 4 Ca at 3.68 Å", "Ni": "4 Al (1 at 2.34 and 3 at 2.45 Å), 3 Ni at 2.56 Å and 3 Ca at 3.06 Å", "Al": "4 Ni (1 at 2.34 and 3 at 2.45 Å) and 6 Ca (3 at 3.03 and 3 at 3.50 Å)"}, "shortest_distances_of_other_pairs_Å": {"Al–Al": 3.87}, "lowest_mixture_of_other_formulas": [{"formula": "NiAl", "space_group": "Pm-3m", "share_of_atoms": 0.727, "formation_energy_eV_per_atom": -0.676, "structure_is_from": "the Materials Project"}, {"formula": "Ca", "share_of_atoms": 0.273}], "energy_above_that_mixture_meV_per_atom": 66}, "notes_on_the_results": {"notes": ["The relaxed crystal is itself among the listed phases, one built by analogy with a form of Ca₃Ni₄Ga₄.", "No lower state came from starting with parallel or opposed spins."]}, "run_times": {"relaxation_and_ground_state": ["The learned potential PET-OMat, first guess at the structure, which DFT may not use (11 atoms): 11 s on 4 vCPUs (AMD EPYC).", "r²SCAN single point, 8 runs: from 9 s (11 atoms, 6×6×6 k-mesh, light settings) to 19 s (11 atoms, 6×6×6 k-mesh, spin-polarised, light settings) on 4 vCPUs (AMD EPYC), summing to 1.9 min.", "r²SCAN single point, 3 runs (22 atoms, 108 k-points, spin-polarised, light settings): 13 to 24 s each on 16 vCPUs (AMD EPYC), summing to 53 s.", "r²SCAN relaxation (11 atoms, 6×6×6 k-mesh, 4 steps): 18 s on 4 vCPUs (AMD EPYC).", "r²SCAN single point with band energies (11 atoms, 6×6×6 k-mesh, bands at 68 k-points): 22 s on 4 vCPUs (AMD EPYC).", "Together these used 25 vCPU-minutes."]}}